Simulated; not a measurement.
{"formula": "MgBr2", "space_group": "P-3m1", "property": "relaxed structure and ground state", "method": {"name": "vdW-DF2", "program": "VASP 6.6.1", "in_general": "The crystal is relaxed with density functional theory in VASP, a plane-wave PAW code, using vdW-DF2, a nonlocal van der Waals functional, with spin. DFT starts from a learned potential's guess (PET-MAD or PET-OMat) where that lies near the starting structure, and from the starting structure too where the guess goes far. A few collinear magnetic orders are tried wherever a moment survives, and the relaxation keeps the starting symmetry unless such an order lowers it. All this is at 0 K, for perfectly ordered crystals, without zero-point energy, spin–orbit coupling or a Hubbard U. VASP gives the energies, forces and stresses, and our own optimiser moves the atoms and the cell, with the stress corrected for the finite cutoff."}, "values": {"volume_Å3_per_atom": 28.83, "density_g_per_cm3": 3.54, "formation_energy_eV_per_atom": -1.598, "band_gap_eV": 3.77, "least_direct_gap_eV": 3.77, "magnetic_order": "none"}, "structure": {"cell": {"a": 3.954, "c": 6.388}, "sites": [["Mg", "1a", 0, 0, 0], ["Br", "2d", "1/3", "2/3", 0.2379]], "relaxed_in": "vdW-DF2", "starting_structure": "a calculated one from the Materials Project", "before_relaxation": {"space_group": "P-3m1", "cell": {"a": 3.857, "c": 6.402}, "sites": [["Mg", "1a", 0, 0, 0], ["Br", "2d", "1/3", "2/3", 0.2335]]}}, "measured": ["Measured at an unlisted temperature: a = 3.810 Å and c = 6.260 Å (Wyckoff, Crystal Structures, volume 1, 1963; COD 9009107). The relaxed volume is 9.9% larger. Only the cell is compared, since that entry's coordinates are uncertain."], "notes_on_the_results": {"notes": ["Relaxed MgBr₂: space group P-3m1, 3 atoms in the primitive cell, 28.83 Å³ per atom, 3.54 g/cm³", "Neighbours: Mg has 6 Br at 2.74 Å [MgBr₆ octahedron]. Br has 3 Mg at 2.74 Å. The shortest Mg–Mg distance is 3.95 Å.", "The strongest bonds, judged by their lengths, form layers, and the shortest contact between those is Br–Br at 4.05 Å.", "Formation energy: −1.598 eV per atom, from hcp Mg (space group P6_3/mmc) and solid Br₂ (space group Cmce).", "Magnetism: no moments survive from a start with parallel spins.", "Band gap (vdW-DF2): 3.77 eV, direct, at Γ."]}, "run_times": {"this_calculation": ["VASP, vdW-DF2 single point (3 atoms, 75 k-points, spin-polarised, light settings): 15 s on 16 vCPUs (AMD EPYC).", "The learned potential PET-OMat, finite-difference Hessian to precondition DFT's relaxation, 2 runs (3 atoms): 9 to 10 s each on 4 vCPUs (AMD EPYC).", "VASP, vdW-DF2 relaxation, 2 runs (3 atoms): 51 s (288 k-points, 3 steps) and 58 s (75 k-points, 5 steps) on 16 vCPUs.", "VASP, vdW-DF2 single point with band energies (3 atoms, 144 k-points, bands at 102 k-points): 50 s on 16 vCPUs (AMD EPYC).", "Together these used 48 vCPU-minutes."]}}